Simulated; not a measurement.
{"formula": "Na4O(CO3)", "space_group": "P1", "property": "refractive index and optical absorption", "method": {"name": "r²SCAN by independent particles, moved to HSE06's gap, without excitons, local fields, phonons or spin–orbit coupling", "program": "dft", "known_error": "In our tests on 54 crystals with direct gaps over 1.2 eV, it missed the refractive index measured below the gap by 3% on average, while Abbe numbers were about a quarter too high, and absorption near the edge was often only half the measured."}, "notes": ["Local fields, which are strong in a molecule or a molecular ion, would lower the index most along its bonds, and can halve the birefringence, though they hardly changed a carbonate's.", "The onsets share the error of HSE06's gap. In our tests on 150 semiconductors to which it gave 1 to 4 eV, HSE06 missed the measured gap by 0.3 eV on average, and was up to about 1 eV too narrow in ionic ones.", "The remaining notes are on the crystal's structure and ground state.", "The gap in r²SCAN is typically 20 to 30% too narrow, by our tests."], "caution": "The crystal's structure or ground state is in some doubt; see the notes after the results.", "structure": {"cell": {"a": 3.602, "b": 5.579, "c": 6.472, "alpha": 88.29, "beta": 81.78, "gamma": 79.68}, "sites": [["Na", "1a", 0, 0, 0], ["Na", "1a", 0.118, 0.3521, 0.376], ["Na", "1a", 0.4561, 0.425, 0.7805], ["Na", "1a", 0.631, -0.027, 0.5773], ["C", "1a", 0.4517, 0.7372, 0.248], ["O", "1a", 0.0395, 0.1863, 0.6996], ["O", "1a", 0.5363, 0.6225, 0.4161], ["O", "1a", 0.4622, -0.0311, 0.2293], ["O", "1a", 0.3495, 0.6248, 0.1009]], "relaxed_in": "r²SCAN", "starting_structure": "a calculated one from the Alexandria database"}, "values": {"refractive_index_at_long_wavelengths": 1.53, "electronic_permittivity": 2.34, "refractive_index_at_589_nm": 1.56, "refractive_index_at_589_nm_by_polarisation": {"at 28° from a": 1.47, "at 19° from c": 1.59, "at 5° from b": 1.62}, "birefringence_at_long_wavelengths": 0.132, "birefringence_at_589_nm": 0.145, "abbe_number": 21, "onset_of_direct_absorption_at_1_per_μm_eV": 3.4, "onset_above_band_gap_eV": 0.13, "onset_of_direct_absorption_at_10_per_μm_eV": 4.52, "direct_absorption_at_589_nm_per_μm": 0, "efficiency_of_an_ideal_solar_cell_0.5_μm_thick_by_direct_absorption_percent": 1.6}, "ground_state": {"method": "r²SCAN", "program": "dft", "energy_above_hull_meV_per_atom": 50, "magnetic_order": "none"}, "notes_on_the_results": {"notes": ["Every transition is moved up by 0.98 eV, which makes the least direct gap 3.27 eV, as in HSE06. That is also its band gap.", "The transition across r²SCAN's least direct gap, at Γ, is weak: its Kane energy 2|p|²/m is 0.35 eV, as a mean over polarisations. The first transition at that point whose mean Kane energy is 1 eV or more lies 0.54 eV higher.", "Some polarisation reaches 1 per μm at 3.29 eV, and at 3.83 eV all of them do, a spread of 0.54 eV. The first polarisation lies along a and the last at 45° from c, 90° apart.", "Up to 10 eV, the mean ε₂, smoothed by 0.1 eV, has peaks of 0.81 at 4.9 eV, 0.95 at 6.5 eV and 4.3 at 8.8 eV.", "The remaining notes are on the crystal's structure and ground state.", "The crystal's relaxation moved far from the starting structure."]}, "run_times": {"this_property": ["HSE06 single point with band energies (9 atoms, 72 k-points, bands at 5 k-points): 21 s on 16 vCPUs (Intel Xeon).", "r²SCAN single point with independent-particle optics (9 atoms, 144 k-points, 60 bands, k·p interpolation between the k-points): 57 s on 4 vCPUs (Intel Xeon).", "r²SCAN single point with independent-particle optics (9 atoms, 144 k-points, 1 k-point for the optics, 14 empty bands): 37 s on 4 vCPUs (Intel Xeon).", "Together these used 12 vCPU-minutes."]}}